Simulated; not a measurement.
{"formula": "LiTlUS3", "space_group": "Cmcm", "property": "orbital make-up of the electronic states", "method": {"name": "r²SCAN, with Löwdin's projections of the states", "program": "our DFT code", "known_error": "In our tests on 61 crystals, our DFT code and VASP agreed within 0.05 eV on a centre and 1 point on a share nine times in ten, but another choice of orbitals often changes a share by 10 to 60% of itself, and typically moves a centre by 0.1 eV, or by 0.3 for an early metal's d and 0.7 for a metal's p."}, "notes": ["Our DFT code projects the states on free atoms' orbitals, made orthogonal by Löwdin's method, and our own script averages over energy, so counts and shares are approximate.", "A shell's centre is the mean energy of the middle 80% of its filled states, over all its element's atoms, and its marks are the means around their 10% and 90% points. Its count includes its share of the bonds, so a formally empty shell has one too.", "Energies are from the valence-band top, and states are counted down to −12 eV, or −17 for Tl 6s, Tl 6p, U 6d and S 3p. A shell may have gaps between its marks, so its centre is a mean and needn't be a level. Weight in a distant band can pull a mark far out, and the centre too.", "In reality the 5f states of U are much changed by spin–orbit coupling and by correlation, which are left out, so their figures are only a rough guide.", "The shares of the highest filled and the lowest empty state are means over any states that are degenerate with them. Those within 0.3 eV can differ, since a flatter band nearby can outweigh that state.", "The rest of the states lies in shells that aren't named, such as most elements' outer s, or in no orbital, as between the atoms. Most metals' empty p shells aren't projected on, so their neighbours' counts and shares take in part of that weight.", "The d shell of U is wide enough to take in part of the neighbours' states, so its weight in the filled states can be too high.", "These states are calculated without spin–orbit coupling, which would split Tl 6p.", "The remaining notes are on the crystal's structure and ground state.", "A partly filled 5f shell has several states in r²SCAN, and a calculation can end in one that is up to 0.1 eV per atom above the lowest, with another gap and another ranking of the magnetic orders.", "The ground state's moments on uranium are the spins alone, without the orbital moments that spin–orbit coupling brings. The real moments on uranium, and their order, may be quite different, or they may vanish.", "r²SCAN puts the filled 5f levels of uranium too high and the empty ones too low, so the real gap may be much wider than r²SCAN's.", "With spin–orbit coupling a gap in r²SCAN is usually too narrow, so it needn't be nearer the real one than the gap without.", "r²SCAN can choose the wrong magnetic order, or give one to a crystal that really has none."], "caution": "The crystal's structure or ground state is in some doubt; see the notes after the results.", "structure": {"cell": {"a": 4.107, "b": 13.621, "c": 10.648}, "sites": [["Li", "4c", 0, 0.4531, 0.25], ["Tl", "4c", 0, 0.7295, 0.25], ["U", "4a", 0, 0, 0], ["S", "4c", 0, 0.051, 0.25], ["S", "8f", 0, 0.3756, 0.0484]], "relaxed_in": "r²SCAN", "starting_structure": "a calculated one from the Open Quantum Materials Database"}, "values": {"filled_shells": {"Tl 6s": {"electrons_per_atom": 1.9, "centre_eV": -4.89, "lower_mark_eV": -6.0, "upper_mark_eV": -1.9}, "Tl 6p": {"electrons_per_atom": 0.8, "centre_eV": null, "lower_mark_eV": null, "upper_mark_eV": -2.2}, "U 6d": {"electrons_per_atom": 2.4, "centre_eV": null, "lower_mark_eV": null, "upper_mark_eV": -2.3}, "U 5f": {"electrons_per_atom": 2.9, "centre_eV": -0.81, "lower_mark_eV": -2.6, "upper_mark_eV": -0.1}, "S 3p": {"electrons_per_atom": 4.6, "centre_eV": -2.74, "lower_mark_eV": -4.1, "upper_mark_eV": -1.8}}, "shares_within_0.3_eV_of_the_valence_band_top_percent": {"U 5f": 90, "S 3p": 7, "U 6d": 1, "Tl 6p": 1, "the rest": 1}, "shares_within_0.3_eV_of_the_conduction_band_bottom_percent": {"U 5f": 87, "S 3p": 5, "Tl 6p": 3, "U 6d": 2, "the rest": 2}, "shares_of_the_highest_filled_state_percent": {"U 5f": 83, "S 3p": 15, "Tl 6p": 1, "the rest": 1}, "shares_of_the_lowest_empty_state_percent": {"U 5f": 91, "Tl 6p": 6, "S 3p": 1, "the rest": 2}, "other_spins_edge_below_the_valence_band_top_eV": 1.17, "other_spins_edge_above_the_conduction_band_bottom_eV": 0.88, "top_and_bottom_have_opposite_spins": false}, "ground_state": {"method": "r²SCAN", "program": "our DFT code", "energy_above_hull_meV_per_atom": 10, "magnetic_order": "ferromagnetic", "kind_of_order_is_decided_in_this_method": false}, "notes_on_the_results": {"notes": ["Part of Tl 6p lies far down, among the s bands, which pull its lower mark down to −12.4 eV, and can pull its centre too, which comes out at −4.43 eV, so neither is given as a value.", "Part of U 6d lies far down, among the s bands, which pull its lower mark down to −12.6 eV, and can pull its centre too, which comes out at −4.84 eV, so neither is given as a value.", "The remaining notes are on the crystal's structure and ground state.", "The magnetic order is undecided, since an order that lay near or below parallel spins in rougher runs has no final run on this structure.", "A distortion to a lower symmetry shifts atoms by up to 0.02 Å, which is averaged out in the structure that is given."]}, "run_times": {"this_property": ["Our DFT code, r²SCAN single point with density of states (24 atoms, 60 k-points, 336-point k-mesh for the density of states, spin-polarised): 14 min on 16 vCPUs (Intel Xeon)."]}}